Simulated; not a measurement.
{"series": "Core levels after a step on amorphous InGaZnO₄ with 6.9 OH per nm²: M(NMe₂)₄ binds at O–H and loses NMe₂ as HNMe₂", "what_changes": "the central atom M", "about": "These values are gathered from the members' own records, and the series may have further members that aren't given here. A pair of members is compared in the methods that have both. The methods disagree on it if two put it in opposite orders, each by more than any stated margin, and it's otherwise too close to tell if one is within that margin. Signs are counted likewise. A percentage is null where the mean size is within the margin. Agreement between methods doesn't show that they're right.", "quantities": [{"quantity": "N 1s binding energy from the clean face's vacuum level, in eV", "methods_and_checks": ["Plane-wave PAW DFT in VASP 6.6.1, as the difference of total energies with and without a core hole, corrected on a surface for the hole's periodic images. Each functional takes the same structure, which r²SCAN+rVV10 in our DFT code relaxed, mostly from a learned potential's proposal. Each element's binding energies are tied to one measured line, so the functionals' agreement on their size shows little, and it's their changes between members that test them. The runs have a frozen core, and on our test molecules r²SCAN's 2p shifts of Al, Si, P and S were on average 6 to 7% larger than all-electron PySCF's, by up to 0.6 eV, and some metals' were off by as large a share or more. A small shift whose initial- and final-state parts nearly cancel can be off by a larger one. A member with unlike atoms of an element gives the sort that its note names. Unless the quantity names an element, that atom can be of another element from one member to the next, as the one that binds comes first. Outside metals each face has its own zero, its vacuum level, so a change of binding energy between faces includes that of their potentials, and spectra wouldn't show it as it stands. Members can differ in their site and coverage, and their own records have the known errors."], "members": [{"member": "Hf", "note": "1s of N in C6H18HfN3, bonded to 2 C and Hf, and to Ga of the surface; its own record has a doubt; its sort is unchecked against measurements", "r²SCAN": 403.38, "HSE06": 403.51, "PBEsol": 403.51}, {"member": "Ti", "note": "1s of N in C6H18N3Ti, bonded to 2 C and Ti, and to Ga of the surface; its own record has a doubt; its sort is unchecked against measurements", "r²SCAN": 403.36, "HSE06": 403.51, "PBEsol": 403.48}], "agreement": {"margin": 0.1, "all methods": {"on_each_member's_sign": {"agree": 2, "disagree": 0}, "on_each_pair's_order": {"agree": 0, "disagree": 0, "too_close_to_tell": 1}}, "HSE06 against r²SCAN": {"on_each_member's_sign": {"agree": 2, "disagree": 0}, "on_each_pair's_order": {"agree": 0, "disagree": 0, "too_close_to_tell": 1}, "mean_difference": 0.14, "mean_absolute_difference_as_percent_of_the_mean_size": 0.0, "mean_absolute_difference_in_changes_between_members_as_percent_of_their_mean_size": null}, "PBEsol against r²SCAN": {"on_each_member's_sign": {"agree": 2, "disagree": 0}, "on_each_pair's_order": {"agree": 0, "disagree": 0, "too_close_to_tell": 1}, "mean_difference": 0.125, "mean_absolute_difference_as_percent_of_the_mean_size": 0.0, "mean_absolute_difference_in_changes_between_members_as_percent_of_their_mean_size": null}}}, {"quantity": "C 1s binding energy from the clean face's vacuum level, in eV", "methods_and_checks": ["Plane-wave PAW DFT in VASP 6.6.1, as the difference of total energies with and without a core hole, corrected on a surface for the hole's periodic images. Each functional takes the same structure, which r²SCAN+rVV10 in our DFT code relaxed, mostly from a learned potential's proposal. Each element's binding energies are tied to one measured line, so the functionals' agreement on their size shows little, and it's their changes between members that test them. The runs have a frozen core, and on our test molecules r²SCAN's 2p shifts of Al, Si, P and S were on average 6 to 7% larger than all-electron PySCF's, by up to 0.6 eV, and some metals' were off by as large a share or more. A small shift whose initial- and final-state parts nearly cancel can be off by a larger one. A member with unlike atoms of an element gives the sort that its note names. Unless the quantity names an element, that atom can be of another element from one member to the next, as the one that binds comes first. Outside metals each face has its own zero, its vacuum level, so a change of binding energy between faces includes that of their potentials, and spectra wouldn't show it as it stands. Members can differ in their site and coverage, and their own records have the known errors."], "members": [{"member": "Hf", "note": "1s of C in C6H18HfN3, bonded to 3 H and N; the mean of 5 at 289.98 and 1 at 290.78 in r²SCAN; its own record has a doubt; its sort is unchecked against measurements", "r²SCAN": 290.12, "HSE06": 290.19, "PBEsol": 290.02}, {"member": "Ti", "note": "1s of C in C6H18N3Ti, bonded to 3 H and N; its own record has a doubt; its sort is unchecked against measurements", "r²SCAN": 290.22, "HSE06": 290.28, "PBEsol": 290.16}], "agreement": {"margin": 0.1, "all methods": {"on_each_member's_sign": {"agree": 2, "disagree": 0}, "on_each_pair's_order": {"agree": 0, "disagree": 0, "too_close_to_tell": 1}}, "HSE06 against r²SCAN": {"on_each_member's_sign": {"agree": 2, "disagree": 0}, "on_each_pair's_order": {"agree": 0, "disagree": 0, "too_close_to_tell": 1}, "mean_difference": 0.065, "mean_absolute_difference_as_percent_of_the_mean_size": 0.0, "mean_absolute_difference_in_changes_between_members_as_percent_of_their_mean_size": 10.0}, "PBEsol against r²SCAN": {"on_each_member's_sign": {"agree": 2, "disagree": 0}, "on_each_pair's_order": {"agree": 0, "disagree": 0, "too_close_to_tell": 1}, "mean_difference": -0.08, "mean_absolute_difference_as_percent_of_the_mean_size": 0.0, "mean_absolute_difference_in_changes_between_members_as_percent_of_their_mean_size": 40.0}}}, {"quantity": "shift from the substrate's own line, of a surface atom that the species has changed, in eV", "methods_and_checks": ["Plane-wave PAW DFT in VASP 6.6.1, as the difference of total energies with and without a core hole, corrected on a surface for the hole's periodic images. Each functional takes the same structure, which r²SCAN+rVV10 in our DFT code relaxed, mostly from a learned potential's proposal. Each element's binding energies are tied to one measured line, so the functionals' agreement on their size shows little, and it's their changes between members that test them. The runs have a frozen core, and on our test molecules r²SCAN's 2p shifts of Al, Si, P and S were on average 6 to 7% larger than all-electron PySCF's, by up to 0.6 eV, and some metals' were off by as large a share or more. A small shift whose initial- and final-state parts nearly cancel can be off by a larger one. A member with unlike atoms of an element gives the sort that its note names. Unless the quantity names an element, that atom can be of another element from one member to the next, as the one that binds comes first. Outside metals each face has its own zero, its vacuum level, so a change of binding energy between faces includes that of their potentials, and spectra wouldn't show it as it stands. Members can differ in their site and coverage, and their own records have the known errors."], "members": [{"member": "Hf", "note": "1s of surface O bonded to Ga, and to Hf of the species; its own record has a doubt; its sort is unchecked against measurements", "r²SCAN": 0.33, "HSE06": 0.34, "PBEsol": 0.3}, {"member": "Ti", "note": "1s of surface O bonded to Ga and In, and to Ti of the species; its own record has a doubt; its sort is unchecked against measurements", "r²SCAN": 0.32, "HSE06": 0.35, "PBEsol": 0.3}], "agreement": {"margin": 0.1, "all methods": {"on_each_member's_sign": {"agree": 2, "disagree": 0}, "on_each_pair's_order": {"agree": 0, "disagree": 0, "too_close_to_tell": 1}}, "HSE06 against r²SCAN": {"on_each_member's_sign": {"agree": 2, "disagree": 0}, "on_each_pair's_order": {"agree": 0, "disagree": 0, "too_close_to_tell": 1}, "mean_difference": 0.02, "mean_absolute_difference_as_percent_of_the_mean_size": 6.2, "mean_absolute_difference_in_changes_between_members_as_percent_of_their_mean_size": null}, "PBEsol against r²SCAN": {"on_each_member's_sign": {"agree": 2, "disagree": 0}, "on_each_pair's_order": {"agree": 0, "disagree": 0, "too_close_to_tell": 1}, "mean_difference": -0.025, "mean_absolute_difference_as_percent_of_the_mean_size": 7.7, "mean_absolute_difference_in_changes_between_members_as_percent_of_their_mean_size": null}}}]}